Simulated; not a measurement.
{"formula": "Co2O3F", "space_group": "Cmcm", "property": "band gap", "method": {"name": "HSE06, without phonons or spin–orbit coupling", "program": "dft", "known_error": "In our tests on 44 magnetic insulators of 3d metals, HSE06 missed the measured gap, mostly an edge of absorption, by 0.7 eV on average, and was usually too wide."}, "notes": ["Whether the gap is direct is judged in the zone of the magnetic cell, which is twice as large as the crystal's primitive cell and folds its bands.", "HSE06 can hold up moments and open a false gap in a compound that is really a metal, as many with one d electron or a mixed valence are.", "The remaining notes are on the crystal's structure and ground state.", "r²SCAN+U can choose the wrong magnetic order, or give one to a crystal that really has none."], "caution": "The crystal's structure or ground state is in some doubt; see the notes after the results.", "structure": {"cell": {"a": 5.945, "b": 6.26, "c": 11.784}, "sites": [["Co", "4a", 0, 0, 0], ["Co", "4c", 0, 0.0047, 0.25], ["Co", "8f", 0, 0.473, 0.1241], ["O", "8e", 0.3057, 0, 0], ["O", "8f", 0, 0.1909, 0.1218], ["O", "8g", 0.197, 0.4774, 0.25], ["F", "8f", 0, 0.2243, 0.6286]], "relaxed_in": "r²SCAN+U (U = 2.3 eV on Co)", "starting_structure": "a calculated one from the Materials Project"}, "values": {"band_gap_eV": 1.02, "gap_type": "direct", "least_direct_gap_eV": 1.02, "sizes_of_the_largest_moments_within_atomic_spheres_μB": {"Co": 1.76, "O": 0.17}}, "ground_state": {"method": "r²SCAN+U", "program": "dft", "energy_above_hull_meV_per_atom": 188, "band_gap_eV": 0.0, "magnetic_order": "antiferromagnetic", "kind_of_order_is_decided_in_this_method": false}, "notes_on_the_results": {"notes": ["The structure was relaxed as a metal's, since r²SCAN+U leaves it no gap.", "The remaining notes are on the crystal's structure and ground state.", "Another structure of this formula, one from the Materials Project in space group C2/m, lies 18 meV per atom below the crystal.", "The magnetic order is undecided, since the lowest states are too close to rank with confidence.", "The crystal comes out as a metal with its U, which suits insulators: a U favours moments, and an order of charges or orbitals that would open a gap can be missed."]}, "run_times": {"this_property": ["HSE06 single point (48 atoms, 32 k-points, spin-polarised): 1.7 min on 32 vCPUs (AMD EPYC).", "HSE06 single point with band energies (48 atoms, 32 k-points, bands at 4 k-points, spin-polarised): 2.2 min on 32 vCPUs (AMD EPYC).", "Together these used 2.1 vCPU-hours."]}}